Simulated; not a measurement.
{"film": "amorphous ZrO₂", "guest": "Os", "method": "Plane-wave PAW DFT in our DFT code, at Γ, in fixed periodic cells with one added atom of the guest. Many starts were proposed by a learned potential, and r²SCAN found every structure here, with a cutoff of 330 eV, coarse grids and a held total spin. Energies are single points at those structures, with a free spin and the program's search for lower electronic states, in r²SCAN, r²SCAN+rVV10 and PBEsol at 570 eV, and in HSE06 and DD-PBE0 at 510 eV. (The cutoffs are smooth, and the program's warnings quote their upper ends, 10% higher.) Another method may prefer another site, spin or path than r²SCAN's. DD-PBE0 is PBE0 with 1/ε∞ of exact exchange, here 0.22. A full shell with a wide gap was tested for a magnetic state only in r²SCAN. There is no spin–orbit coupling, and no thermal or zero-point term. A cell's highest filled and lowest empty Kohn–Sham levels are given where they lie at the guest, shifted for its images, which can put them outside the gap.", "cells": "The film is modelled by 6 periodic cells, with no surface, which were chosen from 12 for a low energy and a wide gap. First the learned potential PET-MAD-S 1.6 quenched them from the melt at a median rate of about 70 K/ps, with springs to keep hot anions from pairing. r²SCAN, in an earlier build of our DFT code, then aged each by keeping whichever of over 100 local disturbances lowered it, and r²SCAN+rVV10 relaxed it to zero stress. This record uses 3 of them.", "check_against_measurements": "We found no measured energy of solution or charge level to check these against. Ten ions' bonds in silica, two silicate glasses and As₂Se₃ were a mean of 3.7% from those in X-ray absorption, and mostly too long, which missed our mark of 3%. The measured ions have compensating charges nearby, which these lack, and six are in a glass of another composition.", "known_errors": "Cells scatter by a median 0.14 eV, and in 10 trials another seed's first search moved the stablest energy by a mean of 0.15 eV (each about 6% of a typical one), and at worst by 0.65 eV. In cells four times as large, 9 energies at charge +1 moved by a mean of 0.02 eV (about 1%), 16 at +2 by 0.10 eV (2%), and 10 at higher charges by 0.25 eV (5%), and at worst by 0.53 eV. About a tenth of charged sites have a potential that is centred away from the guest, and can be further off. VASP's r²SCAN, at the same structures, differed from 21 energies of solution by a mean of 0.04 eV (1.5%). A search twice as hard found a site over 0.1 eV lower for 16 of 81 charges, and ended that much higher for 3. Real films have rarer and deeper sites, and other defects, than a few small cells do, and their density may differ.", "film_alone": {"atoms_in_a_cell": {"O": 72, "Zr": 36}, "density_g_per_cm3": 5.51, "r²SCAN_permittivity_at_Γ_as_a_median_of_three_cells": {"static": 21.48, "optical": 4.61}, "gap_at_Γ_eV": {"r²SCAN": 4.1, "r²SCAN+rVV10": 4.09, "PBEsol": 3.59, "HSE06": 5.17, "DD-PBE0": 5.66}}, "definitions": "An energy of solution is that of moving one atom from its own crystal (hcp Os, relaxed in each semilocal method on a dense mesh), or from the vacuum, to the lowest site found in a cell. Any electrons go to or from the middle of that method's gap. A real contact sets another Fermi level, and each eV higher adds the charge × 1 eV, so a negative energy needn't mean that the metal dissolves. A charge is the whole cell's, and needn't be the guest's oxidation state. Its images are corrected by Kumagai and Oba's scheme. Charges from −1 to +4 were tried. A learned potential relaxed over 100 starts in a cell, in its voids and its bonds, and at each charge r²SCAN relaxed the lowest few and some others. In cell 1 r²SCAN also started from low sites found there for Sc, Au and Nb. In cell 2 r²SCAN also started from low sites found there for Sc, Sn and Ca. In cell 3 r²SCAN also started from low sites found there for Cr, Ti and Ta. The guest replaces no atom, so a slow reaction with the film could end lower. A charge has values only if r²SCAN leaves no loose electron, hole or spin in the film in at least half of the cells, though the film's own bonds may take up or give a pair of electrons. A level under 0 or over the gap lies in a band. Two of the film's atoms count as bonded up to 0.33 Å over their covalent radii's sum, unless both are Si, Ge, B or P and they share two or more N, O or C neighbours. A bond is listed as broken or made only if their distance also changes by over 0.5 Å, and a metal's contacts with metals, Si or Ge aren't listed.", "stablest_charge_at_mid-gap": {"r²SCAN": "+3", "r²SCAN+rVV10": "+3", "PBEsol": "+3", "HSE06": "+3", "DD-PBE0": "+3"}, "its_mean_energy_of_solution_eV": {"from_its_crystal": {"r²SCAN": 2.21, "r²SCAN+rVV10": 2.09, "PBEsol": 2.44}, "from_the_free_atom": {"r²SCAN": -5.88, "r²SCAN+rVV10": -6.47, "PBEsol": -7.03, "HSE06": -5.89, "DD-PBE0": -5.86}}, "references'_moments_μB": {"the_free_atom": 4.0}, "mean_charge_levels_over_the_valence_edge_eV": {"r²SCAN": {"+4/+3": 1.89, "+3/+2": 2.42, "+2/0": 2.82, "0/−1": 3.43}, "r²SCAN+rVV10": {"+4/+3": 1.88, "+3/+2": 2.4, "+2/0": 2.81, "0/−1": 3.43}, "PBEsol": {"+4/+3": 1.57, "+3/+2": 2.01, "+2/0": 2.46, "0/−1": 3.29}, "HSE06": {"+4/+3": 2.54, "+3/+2": 3.14, "+2/0": 3.64, "0/−1": 4.21}, "DD-PBE0": {"+4/+3": 2.76, "+3/+2": 3.35, "+2/0": 3.84, "0/−1": 4.43}}, "methods_agree_on": {"the_stablest_charge": true, "the_sign_from_its_crystal": true, "the_sign_from_the_free_atom": true}, "by_charge": {"−1": {"mean_from_its_crystal_eV": {"r²SCAN": 5.49, "r²SCAN+rVV10": 5.38, "PBEsol": 5.47}, "mean_from_the_free_atom_eV": {"r²SCAN": -2.6, "r²SCAN+rVV10": -3.19, "PBEsol": -3.99, "HSE06": -1.6, "DD-PBE0": -1.7}, "r²SCAN_lowest_sites": {"cell 1": {"from_its_crystal_eV": 5.61, "charge_correction_in_that_eV": 0.08, "film's_bonds_changed": {"broken": {"Zr–O": 9}, "made": {"Zr–O": 6}}, "neighbours_Å": "O 1.98, O 2.06, O 2.19, Zr 2.72, Zr 2.79", "guest's_Bader_charge_e": -0.1, "cell's_moment_μB": 1.0, "guest's_Hirshfeld_moment_μB": 0.5, "highest_filled_level": {"over_the_film's_valence_edge_eV": 2.82, "share_on_the_guest": 0.42}, "lowest_empty_level": {"over_the_film's_valence_edge_eV": 3.72, "share_on_the_guest": 0.33}, "atoms_within_3.6_Å_of_the_guest_xyz": "O -0.07 0.51 1.91; O 0.64 -1.61 -1.11; O -0.98 0.03 -1.96; Zr -2.48 0.96 -0.54; Zr 2.25 1.64 -0.12; Zr 1.52 -0.75 2.32; Zr 1.13 0.12 -2.64; O 0.60 -2.52 1.85; O -2.10 2.17 1.07; O -3.10 -0.32 0.87; O 2.88 -0.16 -1.51; O 2.91 0.51 1.51; Zr -2.06 0.59 2.58; Zr -1.07 -2.16 -2.40; O 0.80 3.31 0.20; O 1.55 2.24 -2.09; O -1.50 2.57 -1.84; Zr 0.80 -3.46 -0.05"}, "cell 2": {"from_its_crystal_eV": 5.63, "charge_correction_in_that_eV": 0.09, "film's_bonds_changed": {"broken": {"Zr–O": 3}, "made": {"Zr–O": 2}}, "neighbours_Å": "O 2.01, O 2.08, O 2.25, O 2.60, Zr 2.64", "guest's_Bader_charge_e": 0.05, "cell's_moment_μB": 1.0, "guest's_Hirshfeld_moment_μB": 0.72, "highest_filled_level": {"over_the_film's_valence_edge_eV": 2.62, "share_on_the_guest": 0.51}, "lowest_empty_level": {"over_the_film's_valence_edge_eV": 3.96, "share_on_the_guest": 0.37}, "atoms_within_3.6_Å_of_the_guest_xyz": "O -1.26 -0.51 -1.48; O 1.63 0.08 1.28; O -0.80 2.02 -0.61; O 1.65 -1.31 -1.51; Zr -1.87 1.47 1.15; Zr 0.30 -0.96 2.48; Zr -2.24 -1.62 0.07; O 0.95 -2.70 1.28; O 2.69 1.40 -0.95; O -1.35 0.31 2.87; O -3.24 0.53 -0.18; O -1.61 -2.07 2.13; Zr 0.89 -3.16 -0.85; O 0.65 1.03 -3.16; Zr 0.17 -1.01 -3.24"}, "cell 3": {"from_its_crystal_eV": 5.22, "charge_correction_in_that_eV": 0.05, "film's_bonds_changed": {"broken": {"Zr–O": 1}, "made": {"Zr–O": 2}}, "neighbours_Å": "O 2.02, O 2.06, O 2.54, Zr 2.67", "guest's_Bader_charge_e": -0.12, "cell's_moment_μB": 1.0, "guest's_Hirshfeld_moment_μB": 0.92, "highest_filled_level": {"over_the_film's_valence_edge_eV": 2.09, "share_on_the_guest": 0.6}, "lowest_empty_level": {"over_the_film's_valence_edge_eV": 3.23, "share_on_the_guest": 0.67}, "atoms_within_3.6_Å_of_the_guest_xyz": "O -1.33 -1.51 -0.24; O 1.52 1.31 0.46; O -1.70 1.28 1.40; Zr 2.46 -0.69 0.79; Zr 0.26 -2.66 -1.00; Zr -0.07 2.56 1.42; Zr 1.51 1.98 -1.60; O -1.75 -0.09 -2.70; O -0.08 3.21 -0.79; O 1.93 -2.72 0.32; O 1.06 -1.72 -2.72; O 0.02 1.39 3.20; O -1.77 -1.28 2.84"}}}, "0": {"mean_from_its_crystal_eV": {"r²SCAN": 4.11, "r²SCAN+rVV10": 3.99, "PBEsol": 3.97}, "mean_from_the_free_atom_eV": {"r²SCAN": -3.98, "r²SCAN+rVV10": -4.57, "PBEsol": -5.49, "HSE06": -3.22, "DD-PBE0": -3.31}, "r²SCAN_lowest_sites": {"cell 1": {"from_its_crystal_eV": 4.23, "film's_bonds_changed": {"broken": {"Zr–O": 2}, "made": {"Zr–O": 1}}, "neighbours_Å": "O 2.02, O 2.08, O 2.09, O 2.24, Zr 2.60, Zr 2.64", "guest's_Bader_charge_e": 0.3, "cell's_moment_μB": 0, "highest_filled_level": {"over_the_film's_valence_edge_eV": 2.1, "share_on_the_guest": 0.61}, "atoms_within_3.6_Å_of_the_guest_xyz": "O -1.48 -1.37 0.14; O -1.66 1.08 -0.64; O 1.70 -1.03 0.65; O 1.37 1.77 0.13; Zr 0.05 2.12 -1.51; Zr -0.72 2.12 1.40; O -1.72 0.43 2.30; Zr 2.05 -1.71 -1.33; Zr 2.38 0.69 1.70; Zr -2.79 -0.64 -1.39; O 0.48 -2.00 -2.52; O 0.58 1.47 2.86; O 0.55 -3.23 0.06; O -0.73 -2.08 2.61; O 2.59 0.02 -2.31; Zr 1.11 -2.70 1.91; O 0.12 1.26 -3.35; O -0.62 3.53 -0.17"}, "cell 2": {"from_its_crystal_eV": 4.3, "film's_bonds_changed": {"broken": {"Zr–O": 1}}, "neighbours_Å": "O 2.02, O 2.06, O 2.10, O 2.14, Zr 2.69, Zr 2.72", "guest's_Bader_charge_e": 0.37, "cell's_moment_μB": 0, "highest_filled_level": {"over_the_film's_valence_edge_eV": 2.14, "share_on_the_guest": 0.56}, "atoms_within_3.6_Å_of_the_guest_xyz": "O 0.48 1.42 1.36; O -0.29 -0.80 1.88; O 1.10 0.64 -1.67; O -0.83 -0.99 -1.71; Zr -2.55 -0.11 -0.85; Zr 1.26 -1.52 -1.86; Zr -0.43 2.30 -1.60; Zr -1.19 1.08 2.52; O -2.69 0.13 1.31; O 2.52 -1.81 -0.11; Zr -1.81 -2.13 1.59; O 1.39 2.90 -0.56; O -2.35 1.82 -1.40; O 0.41 -3.28 -1.09; O 3.38 0.97 0.51"}, "cell 3": {"from_its_crystal_eV": 3.79, "film's_bonds_changed": {"broken": {"Zr–O": 1}, "made": {"Zr–O": 1}}, "neighbours_Å": "O 2.09, O 2.10, O 2.17, O 2.17, Zr 2.70", "guest's_Bader_charge_e": 0.37, "cell's_moment_μB": 0, "highest_filled_level": {"over_the_film's_valence_edge_eV": 2.19, "share_on_the_guest": 0.69}, "atoms_within_3.6_Å_of_the_guest_xyz": "O 1.69 1.19 0.27; O -1.35 -1.59 -0.27; O 1.35 -1.14 -1.25; O -1.51 1.00 1.21; Zr 0.08 2.34 1.34; Zr 2.52 -0.77 0.82; Zr 0.26 -2.92 -0.61; Zr 1.60 2.01 -1.65; O -1.64 -0.19 -2.75; O 0.01 3.21 -0.87; O 0.02 1.36 3.22; O -1.60 -1.46 2.81; O 2.07 -2.87 0.52"}}}, "+1": {"mean_from_its_crystal_eV": {"r²SCAN": 3.51, "r²SCAN+rVV10": 3.4, "PBEsol": 3.62}, "mean_from_the_free_atom_eV": {"r²SCAN": -4.58, "r²SCAN+rVV10": -5.17, "PBEsol": -5.84, "HSE06": -4.14, "DD-PBE0": -4.16}, "r²SCAN_lowest_sites": {"cell 1": {"from_its_crystal_eV": 3.67, "charge_correction_in_that_eV": 0.07, "film's_bonds_changed": {"broken": {"Zr–O": 5}, "made": {"Zr–O": 5}}, "neighbours_Å": "O 1.91, O 2.01, O 2.06, O 2.23, Zr 2.61, Zr 3.01", "guest's_Bader_charge_e": 0.72, "cell's_moment_μB": 1.0, "guest's_Hirshfeld_moment_μB": 0.81, "highest_filled_level": {"over_the_film's_valence_edge_eV": 1.88, "share_on_the_guest": 0.58}, "lowest_empty_level": {"over_the_film's_valence_edge_eV": 3.15, "share_on_the_guest": 0.63}, "atoms_within_3.6_Å_of_the_guest_xyz": "O 0.34 -0.11 1.88; O 0.83 -1.69 -0.71; O -0.67 -0.18 -1.94; O -1.25 1.61 0.90; Zr -2.49 0.57 -0.51; Zr 1.51 -0.10 -2.45; Zr 2.68 1.37 0.14; O -2.76 -0.58 1.09; O -1.19 2.27 -1.72; O 1.75 1.88 -1.72; Zr -1.59 0.27 2.67; Zr -0.70 -2.40 -2.22; O 1.27 3.09 0.40; O 3.17 -0.44 -1.23; O 2.99 0.10 1.76; O 1.03 -2.74 2.07"}, "cell 2": {"from_its_crystal_eV": 3.59, "charge_correction_in_that_eV": 0.06, "film's_bonds_changed": {"made": {"Zr–O": 1}}, "neighbours_Å": "O 2.03, O 2.03, O 2.06, O 2.10", "guest's_Bader_charge_e": 0.74, "cell's_moment_μB": 1.0, "guest's_Hirshfeld_moment_μB": 0.81, "highest_filled_level": {"over_the_film's_valence_edge_eV": 1.8, "share_on_the_guest": 0.56}, "lowest_empty_level": {"over_the_film's_valence_edge_eV": 3.37, "share_on_the_guest": 0.59}, "atoms_within_3.6_Å_of_the_guest_xyz": "O -1.45 1.23 -0.71; O -1.63 -1.13 0.44; O 1.35 -0.69 1.40; O 1.81 0.66 -0.84; Zr -0.38 -1.49 2.24; O 1.02 -2.03 -1.51; Zr -2.54 0.79 1.08; Zr 2.34 1.16 1.23; O 0.05 0.32 -3.21; Zr -0.55 3.19 -0.13; O 0.21 2.62 -1.97; O 0.21 -3.18 1.06; O -1.47 2.57 1.69; Zr 2.93 -1.29 -1.21; O 1.48 3.01 0.70; O -2.00 -0.28 2.81"}, "cell 3": {"from_its_crystal_eV": 3.28, "charge_correction_in_that_eV": 0.07, "film's_bonds_changed": {"broken": {"Zr–O": 1}, "made": {"Zr–O": 1}}, "neighbours_Å": "O 2.07, O 2.08, O 2.10, O 2.14", "guest's_Bader_charge_e": 0.73, "cell's_moment_μB": 1.0, "guest's_Hirshfeld_moment_μB": 0.87, "highest_filled_level": {"over_the_film's_valence_edge_eV": 1.59, "share_on_the_guest": 0.55}, "lowest_empty_level": {"over_the_film's_valence_edge_eV": 2.86, "share_on_the_guest": 0.68}, "atoms_within_3.6_Å_of_the_guest_xyz": "O 1.62 1.22 0.39; O -1.35 -1.57 -0.22; O 1.36 -1.07 -1.19; O -1.39 1.07 1.22; Zr 2.61 -0.72 0.89; Zr 0.10 2.53 1.42; Zr 0.30 -2.88 -0.56; O -1.52 -0.13 -2.62; Zr 1.65 2.07 -1.57; O 0.05 3.24 -0.78; O 0.08 1.44 3.24; O 2.11 -2.79 0.57; O -1.55 -1.39 2.88; O -0.21 -3.21 1.60"}}}, "+2": {"mean_from_its_crystal_eV": {"r²SCAN": 2.58, "r²SCAN+rVV10": 2.45, "PBEsol": 2.65}, "mean_from_the_free_atom_eV": {"r²SCAN": -5.51, "r²SCAN+rVV10": -6.11, "PBEsol": -6.81, "HSE06": -5.33, "DD-PBE0": -5.34}, "r²SCAN_lowest_sites": {"cell 1": {"from_its_crystal_eV": 2.82, "charge_correction_in_that_eV": 0.21, "film's_bonds_changed": {"broken": {"Zr–O": 4}, "made": {"Zr–O": 2}}, "neighbours_Å": "O 2.04, O 2.08, O 2.09, O 2.12, O 2.15, O 2.22, Zr 2.67", "guest's_Bader_charge_e": 1.14, "cell's_moment_μB": 0, "highest_filled_level": {"over_the_film's_valence_edge_eV": 1.47, "share_on_the_guest": 0.59}, "atoms_within_3.6_Å_of_the_guest_xyz": "O -1.43 -1.45 -0.04; O -1.53 1.11 -0.86; O 1.01 -0.13 -1.82; O 1.78 -1.03 0.50; O 1.25 1.75 0.00; O -1.36 0.35 1.72; Zr -0.63 2.32 1.18; Zr 0.09 2.13 -1.79; Zr 2.45 0.75 1.49; O 0.65 1.59 2.65; Zr 1.91 -2.09 -1.49; Zr -2.75 -0.62 -1.55; O 0.67 -3.22 -0.14; O -0.68 -2.07 2.50; Zr 1.15 -2.62 1.78; Zr -0.33 -0.21 3.48; Zr -2.68 -1.41 1.81; O 1.60 -0.78 3.09"}, "cell 2": {"from_its_crystal_eV": 2.89, "charge_correction_in_that_eV": 0.23, "film's_bonds_changed": {"broken": {"Zr–O": 2}, "made": {"Zr–O": 2}}, "neighbours_Å": "O 2.08, O 2.09, O 2.14, O 2.16, O 2.16, O 2.19", "guest's_Bader_charge_e": 1.2, "cell's_moment_μB": 0, "highest_filled_level": {"over_the_film's_valence_edge_eV": 2.27, "share_on_the_guest": 0.64}, "atoms_within_3.6_Å_of_the_guest_xyz": "O -1.32 1.58 0.30; O 0.67 -0.12 1.97; O 1.90 0.98 -0.11; O 1.03 -1.78 -0.64; O -1.62 -0.88 1.13; O -0.19 0.60 -2.10; Zr -0.36 -1.51 -2.40; Zr 2.95 -0.91 -0.49; Zr 1.69 1.76 -2.01; O 0.09 2.96 -1.16; Zr -2.53 1.05 1.84; Zr 2.22 1.34 2.09; O 2.49 -0.04 -2.39; Zr -1.67 2.20 -2.12; Zr -0.39 -1.32 3.22; O 0.19 -2.97 1.99; O -2.40 -0.82 -2.52"}, "cell 3": {"from_its_crystal_eV": 2.02, "film's_bonds_changed": {"broken": {"Zr–O": 18}, "made": {"Zr–O": 19}}, "neighbours_Å": "O 2.05, O 2.07, O 2.17, O 2.17, O 2.26, O 2.30", "guest's_Bader_charge_e": 1.2, "cell's_moment_μB": 0, "highest_filled_level": {"over_the_film's_valence_edge_eV": 2.21, "share_on_the_guest": 0.69}, "atoms_within_3.6_Å_of_the_guest_xyz": "O 0.88 0.00 1.85; O 1.69 -0.92 -0.76; O -0.59 -1.88 0.91; O -0.30 0.09 -2.15; O -1.67 0.68 1.36; O 0.37 2.20 -0.56; Zr -1.44 1.78 -1.74; Zr 0.58 -1.87 -2.23; Zr -2.37 -1.23 1.90; Zr -0.32 1.29 3.00; O -3.14 0.61 -1.38; Zr 0.82 -2.07 2.78"}}}, "+3": {"mean_from_its_crystal_eV": {"r²SCAN": 2.21, "r²SCAN+rVV10": 2.09, "PBEsol": 2.44}, "mean_from_the_free_atom_eV": {"r²SCAN": -5.88, "r²SCAN+rVV10": -6.47, "PBEsol": -7.03, "HSE06": -5.89, "DD-PBE0": -5.86}, "r²SCAN_lowest_sites": {"cell 1": {"from_its_crystal_eV": 2.65, "charge_correction_in_that_eV": 0.49, "film's_bonds_changed": {"broken": {"Zr–O": 8}, "made": {"Zr–O": 9}}, "neighbours_Å": "O 1.96, O 2.07, O 2.07, O 2.09, O 2.12, O 2.14", "guest's_Bader_charge_e": 1.6, "cell's_moment_μB": 1.0, "guest's_Hirshfeld_moment_μB": 0.75, "highest_filled_level": {"over_the_film's_valence_edge_eV": 1.29, "share_on_the_guest": 0.57}, "lowest_empty_level": {"over_the_film's_valence_edge_eV": 2.51, "share_on_the_guest": 0.61}, "atoms_within_3.6_Å_of_the_guest_xyz": "O -0.76 0.36 -1.77; O -1.59 1.02 0.85; O 0.55 1.95 -0.45; O 0.24 -0.46 2.02; O 1.75 -1.05 -0.55; O -0.58 -2.04 0.31; Zr -1.95 -0.82 1.69; Zr 2.30 1.85 0.48; O -0.13 -2.18 -2.40; Zr -0.46 2.43 -2.22; O 1.55 0.38 -2.93; O 3.07 0.30 1.67; Zr 1.24 -3.06 -1.23; Zr -1.97 -2.69 -1.21"}, "cell 2": {"from_its_crystal_eV": 2.41, "charge_correction_in_that_eV": 0.57, "film's_bonds_changed": {"broken": {"Zr–O": 2}, "made": {"Zr–O": 2}}, "neighbours_Å": "O 2.02, O 2.02, O 2.09, O 2.10, O 2.12, O 2.15", "guest's_Bader_charge_e": 1.58, "cell's_moment_μB": 1.0, "guest's_Hirshfeld_moment_μB": 0.75, "highest_filled_level": {"over_the_film's_valence_edge_eV": 1.73, "share_on_the_guest": 0.64}, "lowest_empty_level": {"over_the_film's_valence_edge_eV": 2.79, "share_on_the_guest": 0.61}, "atoms_within_3.6_Å_of_the_guest_xyz": "O 0.77 -0.21 1.86; O -1.33 1.51 0.19; O -1.55 -0.91 1.06; O 1.91 0.87 -0.18; O -0.09 0.51 -2.05; O 1.07 -1.72 -0.70; Zr -0.29 -1.56 -2.52; O 0.17 2.90 -1.23; Zr 1.80 1.74 -2.09; Zr -2.52 1.00 1.82; Zr 3.09 -0.96 -0.60; Zr 2.31 1.29 1.99; Zr -0.30 -1.39 3.16; Zr -1.61 2.18 -2.20; O 2.58 -0.06 -2.48; O 0.28 -3.03 1.90; O -2.31 -0.86 -2.60"}, "cell 3": {"from_its_crystal_eV": 1.56, "charge_correction_in_that_eV": 0.2, "film's_bonds_changed": {"broken": {"Zr–O": 19}, "made": {"Zr–O": 19}}, "neighbours_Å": "O 2.01, O 2.05, O 2.07, O 2.09, O 2.15, O 2.27", "guest's_Bader_charge_e": 1.6, "cell's_moment_μB": 1.0, "guest's_Hirshfeld_moment_μB": 0.78, "highest_filled_level": {"over_the_film's_valence_edge_eV": 1.61, "share_on_the_guest": 0.63}, "lowest_empty_level": {"over_the_film's_valence_edge_eV": 2.67, "share_on_the_guest": 0.65}, "atoms_within_3.6_Å_of_the_guest_xyz": "O 0.96 0.04 1.76; O -0.41 -0.03 -2.01; O 1.67 -0.94 -0.79; O -0.57 -1.84 0.82; O -1.60 0.64 1.29; O 0.40 2.15 -0.60; Zr -1.41 1.79 -1.80; Zr 0.62 -1.90 -2.30; Zr -0.27 1.33 2.93; Zr -2.36 -1.27 1.89; O -3.10 0.62 -1.39; Zr 0.88 -2.07 2.76"}}}, "+4": {"mean_from_its_crystal_eV": {"r²SCAN": 2.37, "r²SCAN+rVV10": 2.26, "PBEsol": 2.66}, "mean_from_the_free_atom_eV": {"r²SCAN": -5.72, "r²SCAN+rVV10": -6.31, "PBEsol": -6.8, "HSE06": -5.84, "DD-PBE0": -5.8}, "r²SCAN_lowest_sites": {"cell 1": {"from_its_crystal_eV": 3.15, "charge_correction_in_that_eV": 0.95, "film's_bonds_changed": {"broken": {"Zr–O": 8}, "made": {"Zr–O": 8}}, "neighbours_Å": "O 1.88, O 1.98, O 2.03, O 2.06, O 2.11, O 2.11", "guest's_Bader_charge_e": 1.96, "cell's_moment_μB": 2.0, "guest's_Hirshfeld_moment_μB": 1.35, "highest_filled_level": {"over_the_film's_valence_edge_eV": 0.55, "share_on_the_guest": 0.55}, "lowest_empty_level": {"over_the_film's_valence_edge_eV": 1.78, "share_on_the_guest": 0.57}, "atoms_within_3.6_Å_of_the_guest_xyz": "O -0.72 0.29 -1.72; O 0.27 -0.35 1.93; O 0.53 1.93 -0.34; O -1.66 0.92 0.81; O -0.58 -2.01 0.29; O 1.75 -1.03 -0.57; Zr -2.06 -0.88 1.71; Zr 2.38 1.91 0.48; O -0.10 -2.18 -2.43; Zr -0.40 2.42 -2.19; O 1.55 0.43 -2.92; O 3.13 0.33 1.64; Zr 1.27 -3.07 -1.26; Zr -1.96 -2.70 -1.24"}, "cell 2": {"from_its_crystal_eV": 2.29, "charge_correction_in_that_eV": 0.93, "film's_bonds_changed": {"broken": {"Zr–O": 4}, "made": {"Zr–O": 6}}, "neighbours_Å": "O 1.87, O 2.04, O 2.05, O 2.07, O 2.08, O 2.15", "guest's_Bader_charge_e": 2.03, "cell's_moment_μB": 2.0, "guest's_Hirshfeld_moment_μB": 1.44, "highest_filled_level": {"over_the_film's_valence_edge_eV": 1.27, "share_on_the_guest": 0.62}, "lowest_empty_level": {"over_the_film's_valence_edge_eV": 2.28, "share_on_the_guest": 0.62}, "atoms_within_3.6_Å_of_the_guest_xyz": "O -1.28 -0.28 -1.34; O 0.51 1.72 -0.98; O 1.03 0.92 1.52; O -1.47 1.28 0.68; O -0.58 -1.72 1.01; O 1.36 -1.50 -0.71; Zr -2.13 1.90 -1.35; Zr -0.79 1.49 2.72; Zr 1.37 2.90 0.42; Zr 0.54 -3.29 0.23"}, "cell 3": {"from_its_crystal_eV": 1.66, "charge_correction_in_that_eV": 0.53, "film's_bonds_changed": {"broken": {"Zr–O": 19}, "made": {"Zr–O": 20}}, "neighbours_Å": "O 1.99, O 2.01, O 2.01, O 2.03, O 2.06, O 2.13", "guest's_Bader_charge_e": 1.99, "cell's_moment_μB": 2.0, "guest's_Hirshfeld_moment_μB": 1.44, "highest_filled_level": {"over_the_film's_valence_edge_eV": 1.06, "share_on_the_guest": 0.55}, "lowest_empty_level": {"over_the_film's_valence_edge_eV": 2.06, "share_on_the_guest": 0.62}, "atoms_within_3.6_Å_of_the_guest_xyz": "O 1.56 -0.93 -0.81; O 0.96 0.06 1.76; O -0.57 -0.17 -1.92; O -0.60 -1.80 0.73; O -1.56 0.59 1.21; O 0.37 2.01 -0.61; Zr -1.47 1.74 -1.83; Zr 0.57 -1.95 -2.39; Zr -0.28 1.36 2.90; Zr -2.40 -1.31 1.90; O -3.17 0.61 -1.39; Zr 0.88 -2.06 2.75"}}}}, "doubts": ["Some of these results are doubtful; see the notes after them."], "notes_on_the_results": {"doubts": ["At charge +2, the cells' sites rank quite differently in PBEsol than in r²SCAN, so the mean there is probably too high, and its levels unsure."]}, "run_times": ["the guest's starting places, by geometry alone, 3 runs: 6 to 8 s each on 4 vCPUs (AMD EPYC 9755).", "relaxations with a learned potential, and not DFT, 36 runs (109 atoms): 4 to 14 s each on one shared H100.", "relaxations at each charge, in r²SCAN at the searches' cutoff, in our DFT code, 3 runs (109 atoms): 293 to 354 s each on one H100.", "relaxations at each charge, in r²SCAN at the searches' cutoff, in our DFT code, 19 runs (109 atoms): 727 to 2,603 s each on 4 vCPUs (AMD EPYC 9755).", "single points in r²SCAN, then r²SCAN+rVV10, then PBEsol, with the search for lower states, in our DFT code, 21 runs (108 to 109 atoms): 92 to 715 s each on 8 vCPUs (AMD EPYC, AMD EPYC 9755).", "single points in HSE06, then DD-PBE0, with the search for lower states, in our DFT code, 3 runs (108 atoms): 14 to 18 s each on one H200.", "relaxations of the film with the guest taken out, in r²SCAN at the searches' cutoff, in our DFT code, 7 runs (108 atoms): 232 to 1,004 s each on 4 vCPUs (AMD EPYC 9755).", "single points in r²SCAN, with the search for lower states, in our DFT code, 6 runs (108 atoms): 76 to 530 s each on 8 vCPUs (AMD EPYC 9755).", "single points in HSE06, then DD-PBE0, with the search for lower states, in our DFT code, 15 runs (109 atoms): 27 to 61 s each on one H100.", "single points in HSE06, then DD-PBE0, with the search for lower states, in our DFT code, 3 runs (109 atoms): 1,686 to 2,184 s each on 16 vCPUs (AMD EPYC 9755).", "the free atom in r²SCAN, in our DFT code (1 atoms): 30 s on 8 vCPUs (AMD EPYC).", "the free atom in r²SCAN+rVV10, in our DFT code (1 atoms): 38 s on 8 vCPUs (AMD EPYC).", "the free atom in PBEsol, in our DFT code (1 atoms): 22 s on 8 vCPUs (AMD EPYC).", "the free atom in HSE06, in our DFT code (1 atoms): 49 s on 8 vCPUs (AMD EPYC).", "the free atom in DD-PBE0, in our DFT code (1 atoms): 76 s on 8 vCPUs (AMD EPYC 9755).", "the guest's own crystal, relaxed in r²SCAN, in our DFT code (2 atoms): 19 s on 8 vCPUs (AMD EPYC).", "the guest's own crystal, relaxed in r²SCAN+rVV10, in our DFT code (2 atoms): 22 s on 8 vCPUs (AMD EPYC).", "the guest's own crystal, relaxed in PBEsol, in our DFT code (2 atoms): 13 s on 8 vCPUs (AMD EPYC)."]}